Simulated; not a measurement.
{"material": "amorphous SiO₂/largely crystalline HfO₂ with an oxide layer of 75% Al and 25% V", "family": "dipole layers between amorphous silica and largely crystalline hafnia", "design": {"dopant": "V", "codopant": "Al", "share": 75}, "added_cations_1e14_per_cm2": {"Al": 5.44, "V": 1.81}, "method": "Learned potentials made this structure. NEP89 quenched the two films, and PET-MAD relaxed them, and then, with every mass set to 25 u, melted the middle of the stack at 5000 K, held it at 3200 K for 4.5 ps, cooled it to 1400 K in 9 ps and then to 100 K, and relaxed it. r²SCAN at 500 eV (PAW, Γ point, dipole correction) then relaxed it for up to 12 steps, towards 0.12 eV/Å. Atoms tagged 0 stayed where the potentials put them, and those tagged 2 moved as one body. The undoped stacks' and crystalline oxides' values were calculated beforehand in the DFT code, with the same PAW files. A threshold shift is the vacuum step of a blank, which is the same stack with a layer of HfO₂, less this stack's.", "check_against_measurements": "This method missed its check: for six elements, differences between mean shifts were 0.32 V off, where 0.25 was allowed and predicting no change gives 0.44. That supports a large change's direction, and not its size. The other quantities are unchecked. Measured with Al alone, in other stacks: +40 mV for each 10¹⁴/cm² (Suarez-Segovia et al., IEEE Electron Device Letters), and +0.12 V for 0.56 nm of its oxide (Zheng et al., IEEE Transactions on Electron Devices, 2022). No measured shift was compared for V.", "limits": "There is no silicon channel, gate metal or fixed charge, and the layer was put at the interface by hand. The potentials have no explicit long-range electrostatics. PET-MAD's energies favour large dipoles more than r²SCAN's do, so it probably exaggerates differences between layers. The slab's free faces can set its gap. The melt's height is fixed by an assumed volume for each oxide, which the added thickness mostly repeats.", "note": "This is one small glass. Its step scatters from glass to glass by 0.6 to 1.2 V, depending on the layer, so only the mean of many is a prediction. A state's shares are as the DFT code divides it among the atoms, and another division would give other shares.", "zero_of_the_shifts": "The blank only adds HfO₂ to HfO₂, which should shift nothing, yet its vacuum step lies 0.26 ± 0.05 V from that of the stack with no layer, for an unknown cause. So the zero of these shifts is unsure by about that much, and those from the blank were mostly more negative than the measured ones.", "threshold_shift_of_all_cells_V": {"mean": 0.284, "standard_error": 0.077, "cells": 127, "mean_from_the_stack_with_no_layer": 0.555}, "r2SCAN": {"vacuum_step_hafnia_less_silica_eV": -2.266, "slab_gap_eV": 1.653, "highest_filled_state_shares": {"O": 0.93, "Si": 0.01, "Hf": 0.0, "Al": 0.04, "V": 0.01}, "lowest_empty_state_shares": {"O": 0.28, "Si": 0.0, "Hf": 0.01, "Al": 0.02, "V": 0.7}, "threshold_shift_V": 0.322, "largest_force_left_eV_per_angstrom": 0.07, "dopants": {"Al": {"effective_coordination_number": 3.72, "oxygen_bond_angstrom": 1.752, "share_of_its_oxygens_on_Si": 0.33, "share_of_its_oxygens_on_Hf": 0.39}, "V": {"effective_coordination_number": 3.92, "oxygen_bond_angstrom": 1.716, "share_of_its_oxygens_on_Si": 0.25, "share_of_its_oxygens_on_Hf": 0.38}}, "Si_O_Si_bridges": 44, "oxygens_on_one_Si": 8, "O_O_bonds": 0}, "structure_from_the_learned_potentials": {"cell_angstrom": [10.5, 10.5, 29.0], "elements": "O O O O O Si Si O Si Si Si Si O O O O O O Si O O O Si O Si Si O Si Si O O O O O O Si O O O O Si O O O O Si Si Si O O O Si Si Si O O O O O O O Si O O O Si O O Si Si O O Hf Hf O Hf Hf O Hf O O O O O Hf O O O O Hf O O Hf Hf Hf Hf Hf O Hf O O Hf Hf O O O O O O O O Hf O O Hf O Hf O O O O O Hf O O Hf O O O O O Hf O O O O Hf O Hf O O O Hf O Al O O Al O O O O Al O Al O O V O V Al O O O Al O", "tags": "1110001010101101001111000100110001011100111010110101001111011100011100002121211222111211111221211111222121112222222222212111111221222111211212221111111111111111111111", "positions_angstrom": [[7.451, 0.211, 10.244], [0.955, 7.912, 9.482], [8.224, 5.804, 14.181], [3.056, 2.138, 5.362], [9.836, 2.84, 7.654], [6.588, 8.017, 8.611], [8.07, 7.41, 13.713], [6.633, 6.939, 7.407], [2.559, 8.211, 9.324], [5.746, 5.693, 6.919], [6.244, 3.542, 11.33], [9.728, 3.36, 6.1], [9.941, 9.994, 10.462], [3.561, 1.807, 13.038], [7.892, 8.933, 8.456], [2.16, 0.409, 11.216], [4.562, 0.267, 6.529], [6.863, 2.815, 7.594], [7.639, 6.375, 10.864], [3.939, 3.865, 14.785], [6.979, 2.204, 11.898], [6.547, 7.155, 9.958], [1.737, 2.535, 6.195], [1.404, 1.349, 7.271], [3.181, 6.99, 6.774], [0.24, 6.501, 9.916], [0.522, 5.616, 8.603], [4.098, 9.515, 7.395], [6.711, 9.909, 14.42], [3.686, 9.562, 12.904], [2.936, 9.624, 8.547], [5.341, 8.984, 8.284], [10.031, 4.957, 6.225], [10.448, 1.305, 12.333], [1.696, 6.51, 6.373], [0.53, 0.653, 10.996], [3.11, 8.206, 10.828], [1.244, 8.826, 12.85], [3.284, 7.019, 8.409], [5.412, 4.876, 8.28], [3.562, 0.468, 12.06], [0.522, 1.725, 9.763], [7.233, 4.796, 11.047], [1.871, 3.975, 6.964], [2.48, 4.191, 12.587], [6.883, 3.196, 6.0], [1.691, 5.622, 12.649], [3.761, 3.416, 13.172], [3.531, 8.483, 6.273], [0.67, 5.578, 13.887], [0.426, 2.668, 5.239], [2.683, 8.339, 12.404], [5.512, 3.273, 8.394], [0.095, 1.511, 8.227], [9.138, 6.547, 10.235], [7.466, 7.162, 12.245], [0.97, 5.878, 11.224], [0.778, 7.875, 15.624], [6.562, 4.777, 5.87], [4.935, 0.585, 11.175], [9.365, 8.271, 13.7], [8.696, 10.087, 9.351], [9.449, 0.382, 8.129], [4.343, 6.039, 6.194], [8.344, 2.953, 5.392], [6.541, 0.666, 11.51], [5.546, 2.997, 9.964], [2.851, 6.771, 12.929], [0.892, 5.282, 7.065], [4.426, 1.811, 6.152], [4.299, 2.592, 7.576], [5.72, 2.302, 5.304], [7.444, 1.78, 23.331], [0.312, 2.775, 19.614], [2.191, 0.637, 23.75], [0.406, 8.267, 19.587], [3.943, 1.787, 23.33], [5.676, 9.559, 20.032], [9.157, 0.274, 18.447], [2.188, 5.89, 23.758], [0.44, 3.04, 21.752], [9.191, 8.33, 23.699], [7.556, 4.274, 18.204], [1.926, 1.563, 19.595], [3.752, 2.484, 19.663], [5.695, 0.636, 23.753], [2.722, 9.563, 16.317], [3.688, 6.421, 18.757], [5.722, 1.698, 19.699], [7.404, 2.905, 19.639], [9.073, 1.661, 19.927], [0.438, 5.566, 21.943], [3.938, 7.04, 23.328], [1.842, 0.587, 17.548], [9.191, 9.698, 22.221], [5.896, 5.541, 18.435], [7.497, 8.123, 19.571], [5.68, 4.204, 20.034], [9.27, 5.53, 18.469], [9.216, 7.008, 19.861], [9.188, 5.888, 23.761], [0.44, 1.783, 23.331], [5.692, 9.701, 22.225], [7.487, 9.572, 18.118], [5.69, 5.892, 23.757], [2.278, 8.992, 19.998], [0.322, 9.598, 18.089], [2.228, 4.108, 20.105], [7.443, 0.315, 21.933], [5.69, 3.079, 23.705], [9.191, 3.075, 23.713], [2.19, 9.704, 22.222], [2.187, 8.331, 23.694], [0.44, 8.292, 21.741], [7.441, 7.037, 23.33], [0.44, 0.318, 21.935], [9.19, 4.447, 22.238], [7.45, 3.038, 21.752], [5.687, 8.333, 23.7], [3.606, 3.556, 17.943], [3.941, 8.292, 21.742], [0.062, 1.607, 17.837], [2.19, 5.159, 18.307], [0.777, 6.638, 18.493], [3.783, 0.72, 18.385], [5.76, 0.304, 18.248], [9.872, 3.125, 14.391], [7.445, 8.287, 21.743], [3.94, 5.565, 21.945], [4.084, 7.346, 15.296], [3.944, 0.318, 21.937], [5.69, 4.453, 22.235], [2.192, 3.078, 23.705], [6.75, 10.254, 12.837], [9.182, 4.243, 20.12], [7.564, 1.573, 17.822], [0.439, 7.039, 23.327], [7.545, 6.73, 18.042], [4.132, 8.174, 19.621], [9.189, 0.632, 23.751], [9.196, 9.503, 20.093], [7.442, 5.564, 21.944], [2.188, 4.451, 22.234], [3.942, 3.04, 21.748], [3.883, 2.741, 16.327], [5.393, 1.865, 16.55], [7.014, 8.311, 14.594], [3.923, 5.596, 15.582], [5.233, 9.985, 15.18], [0.16, 0.123, 14.964], [5.214, 5.261, 16.643], [4.834, 8.829, 17.687], [10.322, 1.471, 14.011], [2.275, 5.471, 16.253], [0.319, 8.952, 14.359], [5.093, 3.94, 12.408], [9.79, 5.359, 16.259], [8.946, 4.452, 15.006], [5.823, 7.018, 19.902], [4.19, 8.869, 16.032], [7.084, 1.979, 16.142], [7.554, 0.589, 15.17], [7.65, 3.564, 15.61], [0.381, 4.168, 18.208], [0.804, 6.208, 15.516], [2.413, 1.848, 16.191]]}, "structure_after_r2SCAN": {"cell_angstrom": [10.5, 10.5, 29.0], "elements": "O O O O O Si Si O Si Si Si Si O O O O O O Si O O O Si O Si Si O Si Si O O O O O O Si O O O O Si O O O O Si Si Si O O O Si Si Si O O O O O O O Si O O O Si O O Si Si O O Hf Hf O Hf Hf O Hf O O O O O Hf O O O O Hf O O Hf Hf Hf Hf Hf O Hf O O Hf Hf O O O O O O O O Hf O O Hf O Hf O O O O O Hf O O Hf O O O O O Hf O O O O Hf O Hf O O O Hf O Al O O Al O O O O Al O Al O O V O V Al O O O Al O", "tags": "1110001010101101001111000100110001011100111010110101001111011100011100002121211222111211111221211111222121112222222222212111111221222111211212221111111111111111111111", "positions_angstrom": [[7.503, 0.242, 10.211], [0.987, 7.907, 9.518], [8.422, 5.779, 14.13], [3.056, 2.138, 5.362], [9.836, 2.84, 7.654], [6.588, 8.017, 8.611], [8.202, 7.374, 13.662], [6.633, 6.939, 7.407], [2.583, 8.207, 9.322], [5.746, 5.693, 6.919], [6.283, 3.52, 11.294], [9.728, 3.36, 6.1], [9.973, 9.939, 10.43], [3.638, 1.751, 12.977], [7.892, 8.933, 8.456], [2.211, 0.338, 11.184], [4.562, 0.267, 6.529], [6.863, 2.815, 7.594], [7.658, 6.356, 10.845], [4.067, 3.788, 14.696], [6.989, 2.182, 11.902], [6.562, 7.16, 9.965], [1.737, 2.535, 6.195], [1.404, 1.349, 7.271], [3.181, 6.99, 6.774], [0.259, 6.495, 9.915], [0.522, 5.616, 8.603], [4.098, 9.515, 7.395], [6.891, 9.87, 14.342], [3.772, 9.504, 12.879], [2.936, 9.624, 8.547], [5.341, 8.984, 8.284], [10.031, 4.957, 6.225], [10.511, 1.188, 12.328], [1.696, 6.51, 6.373], [0.574, 0.583, 10.964], [3.201, 8.164, 10.799], [1.353, 8.743, 12.818], [3.284, 7.019, 8.409], [5.412, 4.876, 8.28], [3.619, 0.4, 12.016], [0.544, 1.689, 9.763], [7.276, 4.768, 11.004], [1.871, 3.975, 6.964], [2.52, 4.114, 12.53], [6.883, 3.196, 6.0], [1.756, 5.556, 12.592], [3.82, 3.358, 13.094], [3.531, 8.483, 6.273], [0.745, 5.505, 13.843], [0.426, 2.668, 5.239], [2.79, 8.266, 12.372], [5.512, 3.273, 8.394], [0.095, 1.511, 8.227], [9.16, 6.552, 10.235], [7.494, 7.105, 12.248], [0.999, 5.833, 11.197], [0.851, 7.788, 15.575], [6.562, 4.777, 5.87], [4.989, 0.519, 11.133], [9.479, 8.263, 13.586], [8.719, 10.069, 9.335], [9.449, 0.382, 8.129], [4.343, 6.039, 6.194], [8.344, 2.953, 5.392], [6.586, 0.643, 11.477], [5.565, 2.961, 9.954], [2.931, 6.685, 12.872], [0.892, 5.282, 7.065], [4.426, 1.811, 6.152], [4.299, 2.592, 7.576], [5.72, 2.302, 5.304], [7.684, 1.607, 23.17], [0.544, 2.618, 19.452], [2.431, 0.464, 23.589], [0.638, 8.135, 19.43], [4.184, 1.614, 23.169], [5.913, 9.413, 19.861], [9.389, 0.135, 18.269], [2.428, 5.717, 23.597], [0.681, 2.867, 21.59], [9.431, 8.157, 23.538], [7.784, 4.139, 18.064], [2.166, 1.41, 19.418], [3.99, 2.336, 19.496], [5.936, 0.463, 23.592], [2.91, 9.412, 16.147], [3.904, 6.28, 18.656], [5.955, 1.544, 19.511], [7.636, 2.75, 19.476], [9.305, 1.505, 19.766], [0.679, 5.392, 21.782], [4.179, 6.867, 23.167], [2.057, 0.458, 17.366], [9.432, 9.525, 22.06], [6.127, 5.411, 18.296], [7.721, 7.993, 19.405], [5.899, 4.039, 19.873], [9.5, 5.395, 18.356], [9.446, 6.876, 19.724], [9.429, 5.715, 23.6], [0.681, 1.61, 23.17], [5.933, 9.528, 22.064], [7.71, 9.445, 17.946], [5.931, 5.719, 23.596], [2.51, 8.855, 19.856], [0.559, 9.472, 17.948], [2.474, 3.947, 19.956], [7.684, 0.142, 21.772], [5.931, 2.906, 23.544], [9.432, 2.902, 23.552], [2.43, 9.531, 22.06], [2.428, 8.158, 23.533], [0.68, 8.118, 21.58], [7.682, 6.864, 23.169], [0.68, 0.145, 21.774], [9.431, 4.274, 22.077], [7.691, 2.865, 21.591], [5.928, 8.16, 23.539], [3.809, 3.418, 17.784], [4.182, 8.119, 21.581], [0.286, 1.486, 17.677], [2.424, 5.022, 18.178], [1.009, 6.499, 18.364], [4.015, 0.58, 18.189], [5.981, 0.173, 18.052], [10.11, 3.044, 14.343], [7.686, 8.114, 21.582], [4.18, 5.392, 21.784], [4.299, 7.247, 15.123], [4.185, 0.145, 21.776], [5.931, 4.28, 22.074], [2.433, 2.905, 23.544], [6.842, 10.186, 12.762], [9.412, 4.08, 19.97], [7.802, 1.461, 17.659], [0.68, 6.866, 23.166], [7.778, 6.598, 17.902], [4.36, 8.041, 19.468], [9.43, 0.458, 23.59], [9.422, 9.36, 19.924], [7.683, 5.391, 21.783], [2.428, 4.278, 22.073], [4.183, 2.867, 21.587], [4.084, 2.623, 16.174], [5.626, 1.825, 16.411], [7.181, 8.278, 14.583], [4.117, 5.511, 15.458], [5.428, 9.971, 15.136], [0.349, 0.033, 14.963], [5.41, 5.189, 16.514], [5.037, 8.673, 17.523], [10.494, 1.372, 13.998], [2.473, 5.413, 16.134], [0.433, 8.875, 14.314], [5.129, 3.948, 12.348], [9.984, 5.252, 16.185], [9.176, 4.398, 14.886], [6.053, 6.88, 19.752], [4.395, 8.759, 15.879], [7.309, 1.932, 16.007], [7.782, 0.546, 15.035], [7.87, 3.522, 15.474], [0.62, 4.036, 18.075], [0.978, 6.133, 15.458], [2.633, 1.712, 16.017]]}, "run_times": ["melt and quench of 2 cells with the learned potential PET-MAD, 64 runs (166 atoms): 2,394 to 5,449 s each on 4 vCPUs (AMD EPYC, Intel Xeon).", "r²SCAN relaxation, 128 runs (166 atoms): 111 to 646 s each on 16 vCPUs (AMD EPYC, Intel Xeon).", "HSE06 single point, 4 runs (166 atoms): 408 to 1,117 s each on 16 vCPUs (AMD EPYC, Intel Xeon)."]}